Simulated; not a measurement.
{"formula": "GeTe", "space_group": "Fm-3m", "property": "refractive index and optical absorption", "method": {"name": "r²SCAN+rVV10 by independent particles, moved to HSE06's gap, without excitons, local fields, phonons or spin–orbit coupling", "program": "dft"}, "notes": ["The remaining notes are on the crystal's structure and ground state.", "A real form can lie above another if it is made at high pressure or temperature. DFT can also misrank two forms, as r²SCAN puts rutile above anatase, and hcp Co above bcc.", "With spin–orbit coupling a gap in r²SCAN+rVV10 is usually too narrow, so it needn't be nearer the real one than the gap without."], "caution": "Some of these results are doubtful; see the notes after them.", "structure": {"cell": {"a": 5.945}, "sites": [["Ge", "4a", 0, 0, 0], ["Te", "4b", 0.5, 0.5, 0.5]], "relaxed_in": "r²SCAN+rVV10", "starting_structure": "a calculated one from the Materials Project"}, "values": {"refractive_index_at_589_nm": null, "onset_of_direct_absorption_at_1_per_μm_eV": null}, "ground_state": {"method": "r²SCAN+rVV10", "program": "dft", "energy_above_hull_meV_per_atom": 49, "magnetic_order": "none"}, "notes_on_the_results": {"notes": ["The unshifted direct gap is under 0.15 eV. The dipoles grow as one over that gap, and a shift doesn't shrink them, so the absorption near the edge can be far too high. So none of the figures in these notes is given as a value.", "Optical spectrum by independent particles, in the DFT code with r²SCAN+rVV10, without excitons, local fields, phonons or spin–orbit coupling. Every transition is moved up by 0.30 eV, which makes the least direct gap 0.42 eV, as in HSE06. That is also its band gap.", "The transition across r²SCAN+rVV10's least direct gap, at L, is allowed: its Kane energy 2|p|²/m is 13 eV, as a mean over polarisations. That is summed over the 2 transitions within about 0.03 eV of the lowest.", "Averaged over polarisations, absorption reaches 1 per μm (10⁴ cm⁻¹) at 0.42 eV, which is at the band gap of 0.42 eV, and 10 per μm at 0.76 eV. At 589 nm (2.10 eV) it is 167 per μm.", "Up to 7 eV, the mean ε₂ has a peak of 169 at 1.7 eV.", "With the ions held, the mean permittivity is 73.22 in the static limit, for a long-wave index of 8.56. At 589 nm the refractive index is 3.18. That photon's energy lies above the direct gap, so the index there is the real part of a complex one, and can change fast with the wavelength. The index doesn't rise from 656 nm to 486, where it is 4.49 and 2.62, so it has no Abbe number.", "Sunlight (AM1.5G) offers 66.8 mA/cm² above the band gap of 0.42 eV, of which a film 500 nm thick on a mirror, with no reflection at its front, absorbs 66.8. With only the radiative loss of a perfect absorber with that gap, the film's efficiency would be 10.6%.", "The shift exceeds the gap that it corrects, so the strength of the absorption near the edge is uncertain.", "The remaining notes are on the crystal's structure and ground state.", "The crystal lies 49 meV per atom above another structure of this formula, one from Alexandria in space group R-3m, whose strongest bonds, judged by their lengths, form layers.", "In r²SCAN+rVV10, a gap as narrow as this crystal's is often half the real one, or less."], "on_the_method": {"known_error": "Our tests don't cover a spectrum that fails its checks."}}, "run_times": {"this_property": ["HSE06 single point with band energies, 4 runs (2 atoms, 7×7×7 k-mesh): from 10 s (bands at 4 k-points) to 80 s (bands at 5 k-points) on 16 vCPUs, summing to 2.6 min.", "r²SCAN+rVV10 single point with independent-particle optics, 2 runs (2 atoms, 9×9×9 k-mesh): 5 s (1 k-point for the optics, 4 empty bands) and 16 s (11 empty bands) on 4 vCPUs.", "Together these used 44 vCPU-minutes."]}}